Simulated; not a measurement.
{"material": "amorphous SiO₂/largely crystalline HfO₂ with an oxide layer of Na", "family": "dipole layers between amorphous silica and largely crystalline hafnia", "design": {"dopant": "Na", "codopant": null, "share": 50}, "added_cations_1e14_per_cm2": {"Na": 7.26}, "method": "Learned potentials made this structure. NEP89 quenched the two films, and PET-MAD relaxed them, and then, with every mass set to 25 u, melted the middle of the stack at 5000 K, held it at 3200 K for 4.5 ps, cooled it to 1400 K in 9 ps and then to 100 K, and relaxed it. r²SCAN at 500 eV (PAW, Γ point, dipole correction) then relaxed it for up to 12 steps, towards 0.12 eV/Å. Atoms tagged 0 stayed where the potentials put them, and those tagged 2 moved as one body. The undoped stacks' and crystalline oxides' values were calculated beforehand in the DFT code, with the same PAW files. A threshold shift is the vacuum step of a blank, which is the same stack with a layer of HfO₂, less this stack's.", "check_against_measurements": "This method missed its check: for six elements, differences between mean shifts were 0.32 V off, where 0.25 was allowed and predicting no change gives 0.44. That supports a large change's direction, and not its size. The other quantities are unchecked. No measured shift was compared for Na.", "limits": "There is no silicon channel, gate metal or fixed charge, and the layer was put at the interface by hand. The potentials have no explicit long-range electrostatics. PET-MAD's energies favour large dipoles more than r²SCAN's do, so it probably exaggerates differences between layers. The slab's free faces can set its gap. The melt's height is fixed by an assumed volume for each oxide, which the added thickness mostly repeats.", "note": "This is one small glass. Its step scatters from glass to glass by 0.6 to 1.2 V, depending on the layer, so only the mean of many is a prediction. A state's shares are as the DFT code divides it among the atoms, and another division would give other shares.", "zero_of_the_shifts": "The blank only adds HfO₂ to HfO₂, which should shift nothing, yet its vacuum step lies 0.26 ± 0.05 V from that of the stack with no layer, for an unknown cause. So the zero of these shifts is unsure by about that much, and those from the blank were mostly more negative than the measured ones.", "threshold_shift_of_all_cells_V": {"mean": -1.595, "standard_error": 0.097, "cells": 127, "mean_from_the_stack_with_no_layer": -1.33}, "r2SCAN": {"vacuum_step_hafnia_less_silica_eV": 0.822, "slab_gap_eV": 2.953, "highest_filled_state_shares": {"O": 0.92, "Si": 0.0, "Hf": 0.06, "Na": 0.02}, "lowest_empty_state_shares": {"O": 0.69, "Si": 0.24, "Hf": 0.01, "Na": 0.07}, "threshold_shift_V": -1.993, "largest_force_left_eV_per_angstrom": 0.083, "dopants": {"Na": {"effective_coordination_number": 4.09, "oxygen_bond_angstrom": 2.362, "share_of_its_oxygens_on_Si": 0.58, "share_of_its_oxygens_on_Hf": 0.46}}, "Si_O_Si_bridges": 46, "oxygens_on_one_Si": 4, "O_O_bonds": 0}, "structure_from_the_learned_potentials": {"cell_angstrom": [10.5, 10.5, 28.0], "elements": "O O O O O Si Si O O O O O O O Si O O Si O O O Si Si Si Si O O Si O O O Si O Si O O O O O O O Si O O O Si O Si O O Si Si O O Si O Si O O Si Si O O O Si O Si O O Si O Si Hf Hf Hf Hf Hf O O O O Hf O O Hf O Hf Hf Hf O O O O Hf O Hf O O O O O O O O O O O O O O O Hf Hf O Hf O Hf O O O Hf O Hf O O O O Hf O Hf O Hf Hf Hf O O O O O O O O O Hf Na Na O Na O O Na Na O Na Na Na", "tags": "111011110011111000011110100010110000011011011000010000010010110001100001212121212122212122111222111222212211211212212212111122111111212212212211111111111111", "positions_angstrom": [[3.201, 8.543, 12.94], [2.435, 7.985, 10.529], [2.083, 4.684, 10.047], [6.349, 4.383, 5.728], [6.87, 8.905, 9.348], [3.213, 7.385, 11.804], [1.224, 5.393, 11.294], [4.775, 7.164, 11.379], [3.03, 7.819, 6.08], [0.044, 4.913, 8.458], [0.0, 0.181, 10.053], [8.257, 3.877, 11.961], [7.793, 9.824, 11.783], [5.998, 4.92, 11.465], [2.684, 10.089, 13.251], [4.617, 9.996, 6.248], [5.6, 1.878, 5.734], [1.66, 4.864, 8.515], [2.139, 3.711, 7.482], [2.453, 6.008, 12.255], [7.442, 7.258, 11.335], [6.713, 3.438, 11.553], [2.489, 9.036, 9.34], [7.954, 4.515, 5.992], [6.11, 6.404, 10.858], [3.749, 8.804, 8.429], [10.024, 2.492, 7.414], [2.183, 3.877, 5.861], [6.617, 2.867, 9.962], [4.959, 3.397, 7.807], [1.169, 10.312, 12.568], [9.68, 3.302, 11.505], [3.728, 3.622, 5.431], [8.817, 10.15, 6.128], [9.662, 0.844, 5.396], [1.021, 2.878, 5.266], [1.15, 9.013, 8.427], [6.223, 2.358, 12.584], [6.367, 6.386, 9.224], [2.187, 6.271, 7.919], [1.702, 1.918, 11.121], [3.123, 1.224, 10.837], [5.723, 0.973, 8.207], [9.296, 8.52, 9.823], [2.757, 0.016, 9.865], [6.803, 7.678, 8.279], [1.872, 5.429, 5.453], [10.202, 9.527, 8.911], [5.679, 7.827, 7.11], [3.658, 0.56, 12.247], [5.149, 3.364, 6.18], [10.038, 2.383, 5.786], [9.385, 9.998, 7.629], [8.171, 4.303, 7.607], [5.798, 0.552, 6.625], [4.214, 2.131, 10.097], [9.48, 3.697, 8.356], [8.848, 3.365, 5.246], [9.835, 1.759, 12.069], [4.233, 8.568, 6.915], [7.894, 8.734, 10.669], [9.472, 3.192, 9.88], [7.244, 10.468, 6.245], [8.555, 5.945, 5.476], [9.135, 7.288, 6.195], [0.456, 4.131, 12.092], [5.4, 2.377, 9.0], [8.223, 7.359, 7.554], [0.26, 7.228, 6.372], [1.817, 6.752, 6.408], [8.934, 8.699, 5.393], [0.521, 0.82, 11.446], [0.948, 1.372, 22.318], [5.209, 4.872, 18.618], [3.542, 3.123, 21.233], [10.349, 8.37, 18.523], [8.79, 6.623, 21.21], [3.807, 3.072, 19.131], [2.426, 4.871, 20.937], [6.287, 6.785, 18.452], [7.671, 4.874, 20.925], [2.504, 3.117, 17.557], [4.913, 3.127, 22.706], [7.355, 10.117, 22.743], [6.207, 1.371, 22.329], [9.068, 10.182, 19.023], [3.543, 6.624, 21.23], [7.783, 3.146, 17.557], [8.788, 10.122, 21.209], [2.099, 3.12, 22.754], [6.327, 3.117, 19.001], [9.072, 4.835, 17.036], [1.321, 8.43, 16.961], [6.207, 4.872, 22.326], [10.157, 3.122, 22.685], [0.952, 4.87, 22.32], [9.097, 1.486, 17.046], [6.565, 1.598, 17.008], [1.366, 4.775, 16.954], [4.952, 1.379, 20.748], [4.953, 8.373, 20.746], [7.356, 6.623, 22.741], [2.098, 6.623, 22.747], [3.78, 10.175, 19.063], [7.672, 8.372, 20.922], [10.199, 1.376, 20.728], [6.843, 6.976, 15.466], [9.054, 3.125, 19.105], [10.2, 8.376, 20.73], [3.878, 4.7, 17.17], [3.866, 1.436, 17.086], [6.209, 8.37, 22.325], [7.774, 6.51, 17.085], [7.355, 3.124, 22.743], [0.951, 8.374, 22.317], [3.06, 6.494, 15.33], [3.54, 10.126, 21.229], [4.911, 10.126, 22.701], [3.886, 8.489, 17.096], [2.097, 10.123, 22.75], [2.477, 10.15, 17.281], [9.038, 6.603, 19.043], [5.202, 1.366, 18.579], [6.562, 4.694, 17.037], [10.158, 6.624, 22.684], [4.912, 6.624, 22.706], [1.02, 6.64, 18.701], [5.054, 8.383, 18.68], [1.084, 10.114, 18.782], [2.567, 6.643, 17.176], [3.804, 6.609, 19.039], [10.448, 4.935, 18.567], [8.789, 3.123, 21.21], [10.446, 1.344, 18.6], [2.424, 1.375, 20.935], [10.2, 4.871, 20.732], [6.28, 9.954, 18.297], [2.427, 8.376, 20.936], [4.95, 4.877, 20.747], [1.058, 3.144, 18.938], [10.156, 10.128, 22.683], [7.671, 1.372, 20.932], [7.314, 10.202, 15.157], [7.855, 10.326, 17.001], [7.762, 8.336, 13.987], [8.052, 0.985, 13.43], [8.83, 8.396, 17.076], [5.205, 1.045, 15.183], [0.151, 6.439, 10.948], [1.37, 1.428, 17.041], [5.149, 5.401, 15.35], [9.056, 6.259, 9.639], [2.961, 10.339, 14.789], [5.898, 0.429, 11.5], [4.429, 8.214, 14.965], [1.461, 5.275, 14.498]]}, "structure_after_r2SCAN": {"cell_angstrom": [10.5, 10.5, 28.0], "elements": "O O O O O Si Si O O O O O O O Si O O Si O O O Si Si Si Si O O Si O O O Si O Si O O O O O O O Si O O O Si O Si O O Si Si O O Si O Si O O Si Si O O O Si O Si O O Si O Si Hf Hf Hf Hf Hf O O O O Hf O O Hf O Hf Hf Hf O O O O Hf O Hf O O O O O O O O O O O O O O O Hf Hf O Hf O Hf O O O Hf O Hf O O O O Hf O Hf O Hf Hf Hf O O O O O O O O O Hf Na Na O Na O O Na Na O Na Na Na", "tags": "111011110011111000011110100010110000011011011000010000010010110001100001212121212122212122111222111222212211211212212212111122111111212212212211111111111111", "positions_angstrom": [[3.167, 8.67, 12.769], [2.409, 7.879, 10.445], [2.08, 4.644, 10.033], [6.349, 4.383, 5.728], [6.902, 8.936, 9.292], [3.192, 7.395, 11.767], [1.248, 5.365, 11.278], [4.768, 7.226, 11.373], [3.03, 7.819, 6.08], [0.044, 4.913, 8.458], [-0.09, 0.301, 9.9], [8.203, 3.842, 12.012], [7.838, 9.923, 11.718], [6.007, 4.993, 11.47], [2.479, 10.128, 13.083], [4.617, 9.996, 6.248], [5.6, 1.878, 5.734], [1.66, 4.864, 8.515], [2.139, 3.711, 7.482], [2.506, 5.975, 12.177], [7.439, 7.34, 11.31], [6.635, 3.482, 11.571], [2.486, 9.012, 9.342], [7.954, 4.515, 5.992], [6.11, 6.474, 10.874], [3.749, 8.804, 8.429], [10.024, 2.492, 7.414], [2.183, 3.877, 5.861], [6.56, 2.905, 9.99], [4.959, 3.397, 7.807], [1.028, 10.248, 12.316], [9.63, 3.325, 11.504], [3.728, 3.622, 5.431], [8.817, 10.15, 6.128], [9.662, 0.844, 5.396], [1.021, 2.878, 5.266], [1.15, 9.013, 8.427], [6.042, 2.497, 12.639], [6.356, 6.412, 9.235], [2.187, 6.271, 7.919], [1.627, 1.943, 10.987], [3.074, 1.259, 10.801], [5.723, 0.973, 8.207], [9.326, 8.526, 9.839], [2.757, -0.04, 9.932], [6.803, 7.678, 8.279], [1.872, 5.429, 5.453], [10.202, 9.527, 8.911], [5.679, 7.827, 7.11], [3.531, 0.696, 12.274], [5.149, 3.364, 6.18], [10.038, 2.383, 5.786], [9.385, 9.998, 7.629], [8.171, 4.303, 7.607], [5.798, 0.552, 6.625], [4.131, 2.162, 10.026], [9.48, 3.697, 8.356], [8.848, 3.365, 5.246], [9.788, 1.781, 12.024], [4.233, 8.568, 6.915], [7.896, 8.812, 10.633], [9.409, 3.243, 9.884], [7.244, 10.468, 6.245], [8.555, 5.945, 5.476], [9.135, 7.288, 6.195], [0.428, 4.129, 12.077], [5.382, 2.368, 9.012], [8.223, 7.359, 7.554], [0.26, 7.228, 6.372], [1.817, 6.752, 6.408], [8.934, 8.699, 5.393], [0.428, 0.867, 11.309], [0.363, 1.686, 21.697], [4.629, 5.176, 18.001], [2.958, 3.436, 20.612], [9.786, 8.676, 17.9], [8.206, 6.936, 20.589], [3.238, 3.398, 18.518], [1.841, 5.185, 20.317], [5.708, 7.104, 17.787], [7.086, 5.187, 20.304], [1.939, 3.429, 16.949], [4.328, 3.44, 22.086], [6.771, 10.43, 22.122], [5.623, 1.684, 21.708], [8.46, 10.505, 18.366], [2.959, 6.938, 20.61], [7.206, 3.447, 16.947], [8.204, 10.436, 20.588], [1.515, 3.434, 22.133], [5.762, 3.436, 18.392], [8.53, 5.116, 16.398], [0.745, 8.736, 16.359], [5.623, 5.186, 21.706], [9.573, 3.436, 22.064], [0.367, 5.183, 21.699], [8.53, 1.764, 16.336], [6.01, 1.883, 16.44], [0.801, 5.106, 16.369], [4.368, 1.692, 20.127], [4.368, 8.686, 20.125], [6.772, 6.936, 22.12], [1.514, 6.936, 22.126], [3.211, 10.504, 18.453], [7.087, 8.685, 20.301], [9.615, 1.689, 20.107], [6.377, 7.198, 14.812], [8.489, 3.412, 18.467], [9.616, 8.69, 20.109], [3.33, 4.976, 16.538], [3.313, 1.795, 16.486], [5.624, 8.683, 21.704], [7.228, 6.762, 16.483], [6.771, 3.437, 22.122], [0.367, 8.687, 21.697], [2.54, 6.84, 14.782], [2.956, 10.439, 20.609], [4.327, 10.439, 22.081], [3.326, 8.767, 16.553], [1.512, 10.436, 22.13], [1.944, 10.45, 16.705], [8.455, 6.904, 18.394], [4.618, 1.694, 17.989], [6.004, 4.991, 16.427], [9.574, 6.937, 22.063], [4.327, 6.938, 22.085], [0.449, 6.961, 18.112], [4.5, 8.681, 18.113], [0.478, 10.422, 18.174], [2.023, 7.0, 16.603], [3.244, 6.897, 18.435], [9.887, 5.242, 17.958], [8.204, 3.437, 20.589], [9.874, 1.654, 17.961], [1.84, 1.688, 20.314], [9.615, 5.184, 20.111], [5.701, 10.256, 17.737], [1.842, 8.69, 20.316], [4.366, 5.191, 20.126], [0.485, 3.448, 18.318], [9.571, 10.442, 22.063], [7.087, 1.685, 20.311], [6.631, 10.403, 14.625], [7.257, 10.607, 16.48], [7.763, 8.609, 13.804], [8.076, 1.446, 13.66], [8.277, 8.692, 16.409], [4.712, 1.581, 14.614], [0.149, 6.412, 10.997], [0.807, 1.73, 16.431], [4.575, 5.613, 14.698], [9.046, 6.275, 9.688], [2.502, 10.491, 14.597], [5.884, 0.251, 12.354], [4.509, 8.478, 14.705], [0.761, 5.637, 14.149]]}, "run_times": ["melt and quench of 2 cells with the learned potential PET-MAD, 64 runs (156 atoms): 2,113 to 5,849 s each on 4 vCPUs (AMD EPYC, Intel Xeon).", "r²SCAN relaxation, 127 runs (156 atoms): 108 to 734 s each on 16 vCPUs (AMD EPYC, Intel Xeon).", "HSE06 single point, 4 runs (156 atoms): 373 to 751 s each on 16 vCPUs (AMD EPYC, Intel Xeon)."]}